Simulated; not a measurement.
{"material": "AlN with Lu on 16.7% of the cation sites, stress-free", "series": ["AlN with 8 X on cation sites, in a cell of 48 formula units, stress-free: the element X changes", "AlN with n Lu on cation sites, in a cell of 48 formula units, stress-free: the number n changes", "Wurtzites with 8 Lu on cation sites, in a cell of 48 formula units, stress-free: the host changes"], "method": "Plane-wave PAW DFT in our DFT code, with static nuclei, in a neutral periodic cell of 48 formula units, Al40Lu8N48. Structures were searched with the learned potential PET-MAD, which also proposed the steps, and relaxed on r²SCAN+rVV10's forces at the k-point (¼, ¼, ¼). Values in r²SCAN, PBEsol and LDA are each relaxed again in that functional, on its own lattice, and HSE06's are single points on the r²SCAN+rVV10 structures. Energies, gaps and charges are taken on four k-points that include Γ, after a search for lower electronic states, which also tries spin in the main method, and in the others if the gap is narrow. A gap is between the last filled and the first empty level there, a defect's included. The smooth cutoff is centred at 570 eV, or 510 eV in HSE06. The cell's size and c/a are free, and it keeps its hexagonal or cubic shape. The cations are in one fixed quasi-random arrangement. Coordinations are Hoppe's effective ones, with their weighted bond lengths. The layered structure is the wurtzite's own cell, relaxed with each column's mean buckling held at zero, so it needn't be a minimum. Rock salt and zinc blende have a quasi-random arrangement of their own. Two cells' levels are lined up by the mean electrostatic potential at their N atoms. There is no vibrational, surface or interface energy.", "known_errors": ["The checks against measurements give mean differences, for r²SCAN+rVV10 unless another method is named. Our marks were set beforehand. A value's is in brackets, and changes between compositions or stresses have to be within 50% of their size, with 80% going the right way.", "The lattice constant a, against AlScN and GaScN films: 0.8% off on 13 values (mark 1%); the changes are 31% off; 9 of 9 go the right way. This met our marks.", "The ratio c/a, against AlScN, AlBN, GaScN and ZnMgO films: 0.9% off on 20 values (mark 1.5%); the changes are 33% off; 12 of 12 go the right way. This met our marks.", "The HSE06 gap, against AlScN, AlBN, AlYN and ZnMgO films: 12% off on 13 values (mark 10%); the changes are 39% off; 7 of 8 go the right way. This missed our marks.", "The dopant's share past which rock salt is lower than wurtzite, against where it first appears in films: 33% off on 4 values (mark 25%). This missed our marks. It's 49% against 35 to 40% in AlScN, 37% against 58% in ZnMgO, and 19% against 30% in AlCrN.", "Other dopants weren't checked, nor the effects of vacancies or strain.", "VASP's r²SCAN+rVV10 differs by 1% on 7 energies (of 339 meV per formula unit on average).", "In undoped crystals, on 33 energies (of 350 meV per formula unit on average), the differences from the RPA are 3% for r²SCAN+rVV10, 5% for r²SCAN, 9% for PBEsol, 6% for LDA and 4% for HSE06.", "A doped cell's stress-free phases are searched twice, the second time harder. So a lower form may remain.", "Another quasi-random arrangement of the dopants changed 36 energies between phases by 5% on average, and 27 meV per formula unit at most."], "energy_over_the_wurtzite_phase_meV_per_formula_unit": {"layered hexagonal (held flat)": {"r²SCAN+rVV10": 203.2, "r²SCAN": 213.3, "PBEsol": 162.8, "LDA": 159.4, "HSE06": 204.8, "methods_agree_on_the_sign": "yes"}, "rock salt": {"r²SCAN+rVV10": 314.3, "r²SCAN": 358.8, "PBEsol": 221.9, "LDA": 210.5, "HSE06": 321.5, "methods_agree_on_the_sign": "yes"}, "zinc blende": {"r²SCAN+rVV10": 76.4, "r²SCAN": 76.2, "PBEsol": 70.5, "LDA": 71.7, "HSE06": 82.4, "methods_agree_on_the_sign": "yes"}}, "lowest_of_these": {"r²SCAN+rVV10": "wurtzite", "r²SCAN": "wurtzite", "PBEsol": "wurtzite", "LDA": "wurtzite", "HSE06": "wurtzite"}, "changes": {"from": "AlN, stress-free", "the layered hexagonal (held flat) phase's energy over the wurtzite phase's, in meV per formula unit": {"r²SCAN+rVV10": -14.2, "r²SCAN": -14.1, "PBEsol": -21.9, "LDA": -21.8, "HSE06": -11.1, "methods_agree_on_the_sign": "yes"}, "the rock salt phase's energy over the wurtzite phase's, in meV per formula unit": {"r²SCAN+rVV10": 13.4, "r²SCAN": 16.6, "PBEsol": 13.2, "LDA": 16.5, "HSE06": 31.1, "methods_agree_on_the_sign": "yes"}, "the zinc blende phase's energy over the wurtzite phase's, in meV per formula unit": {"r²SCAN+rVV10": 28.5, "r²SCAN": 27.9, "PBEsol": 26.0, "LDA": 26.6, "HSE06": 30.1, "methods_agree_on_the_sign": "yes"}, "the wurtzite phase's gap, in eV": {"r²SCAN+rVV10": -0.74, "r²SCAN": -0.73, "PBEsol": -0.6, "LDA": -0.67, "HSE06": -0.71, "methods_agree_on_the_sign": "yes"}, "the wurtzite phase's last filled and first empty levels, in eV": {"HSE06": [0.04, -0.67]}}, "phases": {"wurtzite": {"search": "PET-MAD relaxed 51 starts, of which 51 kept this phase, and r²SCAN+rVV10 refined 2.", "r²SCAN+rVV10": {"a_A": 3.207, "c_A": 5.047, "c_over_a": 1.574, "mean_u": 0.3865, "least_and_most_buckling_of_a_column_A": [0.27, 0.67], "volume_per_cation_site_A3": 22.48, "by_element": {"Al": {"coordination": 4.0, "bond_A": 1.904, "bader_charge_e": 2.49}, "Lu": {"coordination": 4.0, "bond_A": 2.15, "bader_charge_e": 1.93}, "N": {"coordination": 3.8, "bond_A": 1.922, "bader_charge_e": -2.4}}}, "r²SCAN": {"a_A": 3.211, "c_A": 5.057}, "PBEsol": {"a_A": 3.214, "c_A": 5.049}, "LDA": {"a_A": 3.189, "c_A": 5.005}, "gap_eV": {"r²SCAN+rVV10": 4.15, "r²SCAN": 4.17, "PBEsol": 3.51, "LDA": 3.75, "HSE06": 4.92}}, "layered hexagonal (held flat)": {"r²SCAN+rVV10": {"a_A": 3.383, "c_A": 4.308, "c_over_a": 1.273, "mean_u": 0.5, "least_and_most_buckling_of_a_column_A": [0.0, 0.0], "volume_per_cation_site_A3": 21.36, "by_element": {"Al": {"coordination": 4.4, "bond_A": 1.962, "bader_charge_e": 2.51}, "Lu": {"coordination": 4.9, "bond_A": 2.167, "bader_charge_e": 1.93}, "N": {"coordination": 4.3, "bond_A": 1.984, "bader_charge_e": -2.42}}}, "r²SCAN": {"a_A": 3.388, "c_A": 4.317}, "PBEsol": {"a_A": 3.394, "c_A": 4.301}, "LDA": {"a_A": 3.368, "c_A": 4.259}, "gap_eV": {"r²SCAN+rVV10": 2.75, "r²SCAN": 2.79, "PBEsol": 2.29, "LDA": 2.2, "HSE06": 3.6}, "last_filled_and_first_empty_levels'_shifts_from_the_wurtzite_phase_eV": {"HSE06": [1.35, 0.03]}}, "rock salt": {"search": "PET-MAD relaxed 51 starts, of which 51 kept this phase, and r²SCAN+rVV10 refined 2.", "r²SCAN+rVV10": {"a_A": 4.188, "volume_per_cation_site_A3": 18.37, "by_element": {"Al": {"coordination": 5.8, "bond_A": 2.055, "bader_charge_e": 2.53}, "Lu": {"coordination": 5.9, "bond_A": 2.21, "bader_charge_e": 1.94}, "N": {"coordination": 5.7, "bond_A": 2.074, "bader_charge_e": -2.43}}}, "r²SCAN": {"a_A": 4.195}, "PBEsol": {"a_A": 4.193}, "LDA": {"a_A": 4.158}, "gap_eV": {"r²SCAN+rVV10": 2.38, "r²SCAN": 2.43, "PBEsol": 1.87, "LDA": 1.75, "HSE06": 3.3}, "last_filled_and_first_empty_levels'_shifts_from_the_wurtzite_phase_eV": {"HSE06": [1.34, -0.27]}}, "zinc blende": {"search": "PET-MAD relaxed 51 starts, of which 51 kept this phase, and r²SCAN+rVV10 refined 2.", "r²SCAN+rVV10": {"a_A": 4.486, "volume_per_cation_site_A3": 22.56, "by_element": {"Al": {"coordination": 4.0, "bond_A": 1.906, "bader_charge_e": 2.48}, "Lu": {"coordination": 4.0, "bond_A": 2.143, "bader_charge_e": 1.9}, "N": {"coordination": 3.8, "bond_A": 1.925, "bader_charge_e": -2.39}}}, "r²SCAN": {"a_A": 4.492}, "PBEsol": {"a_A": 4.493}, "LDA": {"a_A": 4.456}, "gap_eV": {"r²SCAN+rVV10": 3.47, "r²SCAN": 3.51, "PBEsol": 2.91, "LDA": 2.94, "HSE06": 4.2}, "last_filled_and_first_empty_levels'_shifts_from_the_wurtzite_phase_eV": {"HSE06": [-0.06, -0.78]}}}, "r²SCAN+rVV10_structure_of_the_wurtzite_phase": {"cell_A": [[9.621, 0.0, 0.0], [0.0, 11.11, 0.0], [0.0, 0.0, 10.093]], "fractional_positions": {"Al": "0.0024 0.0006 0.0001; 0.1630 0.2472 0.9987; 0.9980 0.1623 0.2491; 0.1609 0.4087 0.2473; 0.9934 0.0003 0.5009; 0.1569 0.2504 0.4992; 0.9975 0.1662 0.7498; 0.1608 0.4100 0.7534; 0.0076 0.5038 0.9961; 0.1584 0.7549 0.0028; 0.0035 0.6736 0.2502; 0.1572 0.9232 0.2477; 0.9948 0.4995 0.5068; 0.1545 0.7567 0.5016; 0.9961 0.6680 0.7500; 0.1579 0.9214 0.7542; 0.3285 0.9993 0.0023; 0.4993 0.2507 0.0051; 0.3294 0.1731 0.2459; 0.5065 0.4025 0.2509; 0.5055 0.2442 0.4955; 0.3293 0.1601 0.7532; 0.3300 0.4905 0.0128; 0.4983 0.7528 0.9984; 0.5045 0.9253 0.2537; 0.5095 0.7546 0.5086; 0.4993 0.9194 0.7503; 0.8342 0.2508 0.9952; 0.6704 0.1610 0.2551; 0.6746 0.9978 0.5031; 0.8338 0.2494 0.5055; 0.6685 0.1648 0.7451; 0.8396 0.4184 0.7537; 0.6648 0.4994 0.9978; 0.8436 0.7503 0.9974; 0.8395 0.9196 0.2543; 0.6765 0.5004 0.5100; 0.8353 0.7496 0.5061; 0.6758 0.6722 0.7531; 0.8407 0.9149 0.7476", "Lu": "0.3305 0.0030 0.4907; 0.5036 0.4054 0.7470; 0.3287 0.6718 0.2375; 0.3293 0.4939 0.4810; 0.3274 0.6709 0.7506; 0.6690 0.0012 0.9926; 0.8418 0.4138 0.2456; 0.6695 0.6720 0.2463", "N": "0.9978 0.0039 0.1888; 0.1590 0.2463 0.1870; 0.9952 0.1638 0.4410; 0.1358 0.4066 0.4326; 0.9979 0.0048 0.6898; 0.1634 0.2456 0.6918; 0.9985 0.1654 0.9386; 0.1666 0.4119 0.9433; 0.0234 0.5152 0.1817; 0.1485 0.7671 0.1865; 0.9971 0.6635 0.4420; 0.1430 0.9133 0.4334; 0.0026 0.5006 0.6970; 0.1431 0.7637 0.6885; 0.0034 0.6656 0.9372; 0.1651 0.9189 0.9440; 0.3308 0.0046 0.2005; 0.5043 0.2396 0.1933; 0.3292 0.1915 0.4321; 0.5274 0.4063 0.4438; 0.3271 0.9959 0.7042; 0.4967 0.2215 0.6805; 0.3326 0.1667 0.9452; 0.4954 0.4160 0.9585; 0.3348 0.4744 0.2072; 0.5011 0.7750 0.1799; 0.3325 0.6895 0.4601; 0.5205 0.9121 0.4408; 0.3163 0.4885 0.6911; 0.5190 0.7590 0.6948; 0.3284 0.6611 0.9739; 0.4807 0.9107 0.9354; 0.6718 0.9996 0.2061; 0.8327 0.2305 0.1829; 0.6724 0.1626 0.4450; 0.8342 0.4151 0.4600; 0.6722 0.9984 0.6993; 0.8335 0.2515 0.6947; 0.6643 0.1878 0.9307; 0.8384 0.4194 0.9479; 0.6528 0.4910 0.1819; 0.8523 0.7617 0.1846; 0.6698 0.6647 0.4599; 0.8347 0.9135 0.4456; 0.6850 0.5096 0.6984; 0.8368 0.7518 0.6937; 0.6692 0.6692 0.9474; 0.8541 0.9086 0.9333"}}, "run_times": ["one phase's search with PET-MAD, and its r²SCAN+rVV10 relaxations in our DFT code, 3 runs (96 atoms): 133 to 242 s each on 4 vCPUs (AMD EPYC).", "one phase's search with PET-MAD, and its r²SCAN+rVV10 relaxations in our DFT code, 3 runs (96 atoms): 133 to 154 s each on 8 vCPUs (AMD EPYC).", "one route's r²SCAN+rVV10 relaxations and elastic bands in our DFT code, with starts and steps from PET-MAD (96 atoms): 783 s on 4 vCPUs (AMD EPYC).", "r²SCAN+rVV10 single points in our DFT code, with a search for lower electronic states and Bader charges (96 atoms): 324 s on 8 vCPUs (AMD EPYC).", "the phases, bands and saddle relaxed again in r²SCAN, in our DFT code, with steps from PET-MAD (96 atoms): 490 s on 4 vCPUs (AMD EPYC).", "r²SCAN single points in our DFT code, with a search for lower electronic states (96 atoms): 78 s on 8 vCPUs (AMD EPYC).", "the phases, bands and saddle relaxed again in PBEsol, in our DFT code, with steps from PET-MAD (96 atoms): 422 s on 4 vCPUs (AMD EPYC).", "PBEsol single points in our DFT code, with a search for lower electronic states (96 atoms): 52 s on 8 vCPUs (AMD EPYC).", "the phases, bands and saddle relaxed again in LDA, in our DFT code, with steps from PET-MAD (96 atoms): 1,587 s on 4 vCPUs (Intel Xeon).", "LDA single points in our DFT code, with a search for lower electronic states (96 atoms): 30 s on 16 vCPUs (AMD EPYC).", "HSE06 single points in our DFT code, with a search for lower electronic states (96 atoms): 48 s on one H200."]}